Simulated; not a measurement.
{"formula": "Sn0.238Ti0.762O2", "space_group": "P4_2/mnm", "property": "random alloy", "of": {"alloy": "Sn1-xTixO2", "x": 0.762}, "method": {"name": "r²SCAN on a special quasirandom cell of 126 atoms, at 0 K and without the entropy of mixing; the gap is HSE06's without spin–orbit coupling, self-consistent on one k-point, plus what a dense mesh adds in the end members, and with degenerate band edges averaged", "program": "The DFT code, and icet 4.0 for the arrangement", "known_error": "In our tests on seven alloys with a gap and no moments, whose interaction parameters were between 0 and 0.25 eV, those lay 0.03 eV from measured or fitted values on average, usually above."}, "notes": ["The distances are means over each shared site's 6 nearest atoms.", "The formation energy is relative to ω-Ti (lower in r²SCAN than its usual form), grey Sn and O₂ molecules.", "The TiO₂ on the hull lies 14 meV per atom below its usual form, which is in space group P4_2/mnm (COD 9001681).", "Our list of phases has no other structure of this formula, so none was compared."], "caution": "Some of these results are doubtful; see the notes after them.", "values": {"band_gap_eV": null, "end_members_gaps_in_this_structure_eV": {"SnO2": 2.84, "TiO2": 3.38}, "mixing_energy_meV_per_atom": 19.4, "interaction_parameter_eV_per_shared_site": 0.321, "formation_energy_eV_per_atom": -2.949, "density_g_per_cm3": 4.94, "volume_Å3_per_atom": 10.84, "volume_above_vegards_law_percent": 0.5, "mean_nearest_neighbour_distances_Å": {"Sn–O": 2.05, "Ti–O": 1.97}}, "structure": {"cell": {"a": 4.644, "c": 3.017}, "sites": [[{"Sn": 0.238, "Ti": 0.762}, "2a", 0, 0, 0], ["O", "4f", 0.3048, 0.3048, 0]], "relaxed_in": "r²SCAN", "starting_structure": "one between the relaxed SnO2 and TiO2, both begun in the structure of SnO2, which is a measured one from the Crystallography Open Database"}, "ground_state": {"method": "r²SCAN", "program": "dft", "energy_above_hull_meV_per_atom": 30}, "notes_on_the_results": {"notes": ["Its gap in HSE06 has no value. Taken as they stand, this cell's levels give 3.60 eV, but that is 0.3 eV above the line between the end members' gaps, and so small a cell probably lacks the clusters that would narrow it.", "By a learned potential, TiO2 would distort in this structure and gain 1 meV per atom. Its energy and volume leave that out, while the alloy's cell was free to distort, so the mixing energy may be too low, and the departure from Vegard's law may be the distortion's.", "Among measured and predicted phases the hull is of TiO2 (I4_1/amd) and SnO2 (P4_2/mnm), and lies 11 meV per atom below the end members in this structure, from which the mixing energy is taken.", "The structure is the supercell's average, in SnO2's symmetry, and the atoms lie up to 0.16 Å from its sites. A learned potential took the relaxation's first steps, and DFT finished it."]}, "run_times": {"this_property": ["r²SCAN single point, 8 runs (6 atoms): from 2 s (72 k-points) to 9 s (576 k-points) on 4 vCPUs, summing to 50 s.", "r²SCAN relaxation, 4 runs (6 atoms): from 2 s (90 k-points, 2 steps) to 19 s (72 k-points, 8 steps) on 4 vCPUs, summing to 31 s.", "r²SCAN relaxation (126 atoms, 2×2×2 k-mesh, 12 steps): 23 min on 16 vCPUs (AMD EPYC).", "r²SCAN single point with band energies, 6 runs (6 atoms): from 2 s (144 k-points, bands at 13 k-points) to 5 s (21 k-points, bands at 4 k-points) on 4 vCPUs, summing to 20 s.", "r²SCAN single point with band energies (126 atoms, 1 k-point, bands at 1 k-point): 56 s on 16 vCPUs (AMD EPYC).", "r²SCAN+SOC single point with band energies, 3 runs (6 atoms): from 8 s to 18 s (both of those: 21 k-points, bands at 4 k-points) on 4 vCPUs, summing to 36 s.", "The learned potential PET-MAD, relaxations of the shaken end members, with the choice of their supercell (126 atoms): 76 s on 4 vCPUs (Intel Xeon).", "HSE06 single point with band energies, 4 runs (6 atoms, bands at 4 k-points): from 22 s (175 k-points) to 27 s (21 k-points) on 16 vCPUs, summing to 1.7 min.", "icet and the learned potential PET-MAD, search for a special quasirandom structure, and its relaxation to start DFT from (126 atoms): 68 s on 4 vCPUs (Intel Xeon).", "HSE06 single point with unfolded bands (126 atoms, 1 k-point, bands at 1 k-point): 15 min on 16 vCPUs (AMD EPYC).", "Together these used 11 vCPU-hours.", "Of these, the runs added for a random alloy's supercell used 11 vCPU-hours.", "Its runs, timed or not, include those on its pure end members."]}}